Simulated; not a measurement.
{"film": "hydrogenated amorphous silicon, with 10% H", "guest": "Ba", "charge": "+2", "method": "Plane-wave PAW DFT in our DFT code, at Γ, in fixed periodic cells with one added atom of the guest. Many starts were proposed by a learned potential, and r²SCAN found every structure here, with a cutoff of 330 eV, coarse grids and a held total spin. Energies are single points at those structures, with a free spin and the program's search for lower electronic states, in r²SCAN, r²SCAN+rVV10 and PBEsol at 570 eV, and in HSE06 and DD-PBE0 at 510 eV. (The cutoffs are smooth, and the program's warnings quote their upper ends, 10% higher.) Another method may prefer another site, spin or path than r²SCAN's. DD-PBE0 is PBE0 with 1/ε∞ of exact exchange, here 0.09. A full shell with a wide gap was tested for a magnetic state only in r²SCAN. There is no spin–orbit coupling, and no thermal or zero-point term. A cell's highest filled and lowest empty Kohn–Sham levels are given where they lie at the guest, shifted for its images, which can put them outside the gap.", "cells": "The film is modelled by 6 periodic cells, with no surface, which were chosen from 20 for a low energy, a wide gap and few dangling bonds. First learned NEP potentials quenched them from the melt at a median rate of about 20 K/ps and a chosen density, with springs against gas molecules, and the learned PET-MAD-S 1.6 annealed those. r²SCAN, in an earlier build of our DFT code, then aged each by keeping whichever of over 100 local disturbances lowered it, and r²SCAN+rVV10 relaxed it to zero stress. This record uses 3 of them.", "check_against_measurements": "This has only loose comparisons, with trap-limited diffusion in amorphous silicon without hydrogen. r²SCAN's barriers of Cu⁺, Ag⁺ and Li⁺ are 9%, 27% and 41% under those, and neutral Au's is 29% over. In the method's main check, which it missed, singly charged ions' barriers in SiO₂ and As₂Se₃ were about a quarter too low.", "known_errors": "Cells' barriers scatter by a median 21% of their mean. A missed chain leaves a barrier too high, and a missed site too low. Searched twice as hard from another seed, 11 barriers under 2.8 eV moved by a mean of 7% (37% at worst). Higher ones are usually too high: 11 moved by a mean of 12% (39% at worst), mostly downwards. The RPA, at r²SCAN's structures, differed from 113 full shells' barriers by a mean of 4%, and VASP's r²SCAN from 14 barriers by 1%. In cells four times as large, 9 barriers at charge +1 moved by a mean of 1.4%, and 3 other saddles weren't found again. Real films have rarer and deeper traps, and other defects, than a few small cells do.", "film_alone": {"atoms_in_a_cell": {"H": 12, "Si": 108}, "density_g_per_cm3": 2.16, "r²SCAN_permittivity_at_Γ_as_a_median_of_three_cells": {"static": 11.52, "optical": 11.04}, "gap_at_Γ_eV": {"r²SCAN": 1.27, "r²SCAN+rVV10": 1.26, "PBEsol": 1.04, "HSE06": 1.65, "DD-PBE0": 1.51}}, "definitions": "A cell's barrier is the highest top on the lowest chain of hops found that takes the guest from its lowest site to a site at least 10 Å away, and counts from the lowest site. The search, in r²SCAN, pulled the guest from the low sites in many directions, ran elastic bands between some of them, converged the saddles that mattered, and relaxed to both sides of each. The other methods were run only at the first site and r²SCAN's one or two highest tops, so they can miss their own highest. It's that atom's own barrier, with no field and no other defect. The charge is the whole cell's, and the barrier has no correction for its images. The film's strain energy is that of its atoms as they stand, with the guest taken away, over the untouched film. Its lasting change compares the last site with the first, each emptied and relaxed. Two of the film's atoms count as bonded up to 0.33 Å over their covalent radii's sum, unless both are Si, Ge, B or P and they share two or more N, O or C neighbours. A bond is listed as broken or made only if their distance also changes by over 0.5 Å, and a metal's contacts with metals, Si or Ge aren't listed.", "this_charge's_mean_energy_over_the_stablest_at_mid-gap_eV": {"r²SCAN": 0.11, "HSE06": 0.03}, "methods_spread_percent_of_r²SCAN's": 22, "methods_agree_on_the_cells'_order": true, "by_cell": {"cell 1": {"search": "3 paths that a learned potential proposed, 143 pulls and 6 bands met 32 sites and 0 converged saddles, in 9,386 force calls, of which the last 4,963 gained little or nothing.", "r²SCAN": {"lowest_site": {"film's_bonds_changed": "none", "neighbours_Å": "H 2.59, H 2.61, H 2.63, H 2.68, H 2.81, Si 3.37, Si 3.47", "cell's_moment_μB": 0, "film's_strain_energy_eV": 0.2, "atoms_within_3.6_Å_of_the_guest_xyz": "H 0.02 0.17 -2.58; H -0.57 -1.96 1.63; H -2.26 0.62 -1.18; H -2.39 0.02 1.21; H 1.48 -2.26 -0.75; Si 2.26 1.98 1.54; Si 3.19 -0.18 1.36; Si 0.03 -1.78 3.03"}, "highest_top": {"distance_from_the_lowest_site_Å": 8.6, "film's_bonds_changed_since_then": {"broken": {"Si–Si": 4}, "made": {"Si–Si": 4}}, "neighbours_Å": "Si 3.05, Si 3.06, Si 3.12, Si 3.14, Si 3.16, Si 3.16, Si 3.16, Si 3.19, Si 3.37, Si 3.44, Si 3.46, Si 3.54", "cell's_moment_μB": 0.0, "guest's_Hirshfeld_moment_μB": 0.02, "film's_strain_energy_eV": 3.46, "atoms_within_3.6_Å_of_the_guest_xyz": "Si -2.45 1.80 0.22; Si 0.68 1.56 2.55; Si 1.35 -2.08 -1.90; Si -1.19 2.36 -1.68; Si 0.74 -2.52 1.75; Si 2.11 2.22 0.76; Si -0.95 -2.45 -1.76; Si 2.48 -2.01 0.15; Si 0.43 -0.69 3.27; Si -1.23 -3.18 0.49; Si 3.43 0.27 0.37; Si 0.74 3.36 -0.85"}, "hops": [{"top_eV": 3.17, "top_is": "the highest point of a pull or a band, as no saddle converged", "neighbours_at_the_top_Å": "H 2.85, H 3.02, Si 3.08, Si 3.14, Si 3.26, Si 3.29, Si 3.30, Si 3.30, Si 3.36, Si 3.42", "next_site_eV": 2.96, "neighbours_there_Å": "H 2.80, Si 3.15, Si 3.16, Si 3.17, Si 3.29, Si 3.30, Si 3.35, Si 3.39, Si 3.53, Si 3.55, Si 3.59, Si 3.60", "guest_moves_Å": 6.5, "film's_largest_move_Å": 1.5, "lesser_sites_passed": 4}, {"top_eV": 3.55, "top_is": "the highest point of a pull or a band, as no saddle converged", "neighbours_at_the_top_Å": "H 2.79, Si 3.13, Si 3.16, Si 3.16, Si 3.30, Si 3.32, Si 3.38, Si 3.38, Si 3.49, Si 3.51, Si 3.60", "next_site_eV": 2.93, "neighbours_there_Å": "H 2.82, Si 3.12, Si 3.16, Si 3.17, Si 3.32, Si 3.33, Si 3.35, Si 3.37, Si 3.52, Si 3.53, Si 3.54, Si 3.55", "guest_moves_Å": 0.1, "film's_largest_move_Å": 1.7}, {"top_eV": 4.07, "top_is": "the highest point of a pull or a band, as no saddle converged", "neighbours_at_the_top_Å": "Si 3.05, Si 3.06, Si 3.12, Si 3.14, Si 3.16, Si 3.16, Si 3.16, Si 3.19, Si 3.37, Si 3.44, Si 3.46, Si 3.54", "next_site_eV": 1.86, "neighbours_there_Å": "Si 2.97, Si 3.06, Si 3.14, Si 3.15, Si 3.25, Si 3.26, Si 3.26, Si 3.27, Si 3.31, Si 3.34, Si 3.43, Si 3.45, Si 3.53", "guest_moves_Å": 5.1, "film's_largest_move_Å": 1.4}], "film's_bonds_changed_at_the_end": {"broken": {"Si–Si": 3}, "made": {"Si–Si": 3}}, "lasting_change_in_the_film_eV": 0.93}}, "cell 2": {"search": "96 pulls and 13 bands met 34 sites and 1 converged saddles, in 6,390 force calls, of which the last 4,103 gained little or nothing.", "r²SCAN": {"lowest_site": {"film's_bonds_changed": "none", "neighbours_Å": "H 2.48, H 2.50, H 2.89, H 2.94, Si 3.25, Si 3.27, Si 3.35, Si 3.35, Si 3.36, Si 3.39, Si 3.41", "cell's_moment_μB": 0, "film's_strain_energy_eV": 0.49, "atoms_within_3.6_Å_of_the_guest_xyz": "H 2.10 -0.87 -0.97; H 1.75 0.20 1.78; H 1.50 -2.46 0.23; H 2.16 1.99 0.15; Si 0.89 0.64 2.93; Si -0.39 -1.32 -2.95; Si -0.92 2.61 -1.73; Si -0.99 -0.69 3.12; Si 1.90 -1.41 -2.37; Si -1.58 2.89 0.60; Si -2.87 -0.74 1.58; Si -1.67 0.68 -2.87; Si -1.16 -2.92 -1.33; Si 0.47 -3.55 0.17"}, "highest_top": {"distance_from_the_lowest_site_Å": 11.8, "film's_bonds_changed_since_then": "none", "neighbours_Å": "H 2.29, H 2.54, H 2.56, Si 3.01, H 3.03, Si 3.08, Si 3.18", "cell's_moment_μB": 0, "film's_strain_energy_eV": 2.37, "atoms_within_3.6_Å_of_the_guest_xyz": "H -2.20 0.33 0.55; H 0.67 -1.53 -1.92; H 0.18 0.84 -2.42; Si -2.65 -1.12 0.71; Si 2.90 -0.70 0.44; H -0.31 -2.97 -0.53; Si 0.85 2.95 -0.20; Si 2.02 -1.97 -1.42; Si 2.61 1.65 0.75; Si -1.09 -2.96 0.75; Si 0.77 2.22 -2.46"}, "hops": [{"top_eV": 2.6, "top_is": "the highest point of a pull or a band, as no saddle converged", "neighbours_at_the_top_Å": "H 2.25, H 2.37, H 2.59, H 2.62, H 2.67, Si 3.06, Si 3.18", "next_site_eV": 1.29, "neighbours_there_Å": "H 2.40, H 2.46, H 2.50, H 2.59, H 2.66, H 2.70, H 2.89, Si 3.06, Si 3.10, Si 3.50", "guest_moves_Å": 4.6, "film's_largest_move_Å": 0.9}, {"top_eV": 2.02, "top_is": "the highest point of a pull or a band, as no saddle converged", "neighbours_at_the_top_Å": "H 2.26, H 2.39, H 2.43, H 2.47, H 2.57, Si 3.12, Si 3.57", "next_site_eV": 0.96, "neighbours_there_Å": "H 2.42, H 2.43, H 2.56, H 2.61, Si 3.15, Si 3.28, Si 3.29, Si 3.29, Si 3.32, Si 3.64", "guest_moves_Å": 2.8, "film's_largest_move_Å": 1.1}, {"top_eV": 1.96, "top_is": "the highest point of a pull or a band, as no saddle converged", "neighbours_at_the_top_Å": "H 2.62, Si 2.88, Si 2.92, Si 3.16, Si 3.17, Si 3.34, Si 3.45, Si 3.54, Si 3.61", "next_site_eV": 0.11, "neighbours_there_Å": "Si 3.08, Si 3.19, Si 3.24, Si 3.29, Si 3.30, Si 3.33, Si 3.41, Si 3.53, Si 3.53, Si 3.65, Si 3.78, Si 3.85", "guest_moves_Å": 4.3, "film's_largest_move_Å": 1.0}, {"top_eV": 2.62, "top_is": "the highest point of a pull or a band, as no saddle converged", "neighbours_at_the_top_Å": "H 2.29, H 2.54, H 2.56, Si 3.01, H 3.03, Si 3.08, Si 3.18", "next_site_eV": 1.49, "neighbours_there_Å": "H 2.41, H 2.42, H 2.42, H 2.57, Si 3.28, Si 3.29, Si 3.34", "guest_moves_Å": 6.4, "film's_largest_move_Å": 1.9}], "film's_bonds_changed_at_the_end": "none", "lasting_change_in_the_film_eV": 0.0}}, "cell 3": {"search": "5 paths that a learned potential proposed, 279 pulls (46 of them drawing together atoms of the film that had lost a bond) and 11 bands met 90 sites and 0 converged saddles, in 23,188 force calls, of which the last 7,752 gained little or nothing.", "r²SCAN": {"lowest_site": {"film's_bonds_changed": {"broken": {"Si–Si": 4}, "made": {"Si–Si": 4}}, "neighbours_Å": "H 2.55, H 2.56, H 2.72, H 2.75, H 2.85, H 2.87, H 2.91, Si 3.28, Si 3.59", "cell's_moment_μB": 0, "film's_strain_energy_eV": -0.82, "atoms_within_3.6_Å_of_the_guest_xyz": "H -1.16 0.88 2.09; H 0.42 -2.33 0.96; H -1.98 -0.91 1.63; H -1.23 -1.93 -1.53; H 0.64 -1.17 -2.52; H 0.32 2.81 -0.51; H -2.76 0.88 0.30; Si 2.92 1.06 -1.06; Si -0.95 3.01 -1.30; Si -2.71 -1.66 -1.39; Si -1.11 1.45 -3.09; Si -3.01 -1.73 0.90"}, "highest_top": {"distance_from_the_lowest_site_Å": 6.4, "film's_bonds_changed_since_then": {"broken": {"Si–Si": 3}, "made": {"Si–Si": 4}}, "neighbours_Å": "H 2.27, H 2.65, Si 3.04, Si 3.21, Si 3.25, Si 3.33, Si 3.42, Si 3.43, Si 3.59", "cell's_moment_μB": 0, "film's_strain_energy_eV": 1.59, "atoms_within_3.6_Å_of_the_guest_xyz": "H 0.08 -1.70 -1.51; H 0.74 1.82 -1.79; Si 1.53 -2.09 -1.30; Si -1.11 1.87 2.13; Si -0.72 2.12 -2.07; Si 3.12 -0.32 -0.66; Si -1.61 2.82 0.03; Si 0.94 1.21 2.96; Si -1.81 0.22 -2.90; Si 2.97 0.74 1.55; Si -2.42 -0.08 2.58; Si -3.30 -1.24 0.70"}, "hops": [{"top_eV": 0.97, "top_is": "the highest point of a pull or a band, as no saddle converged", "neighbours_at_the_top_Å": "H 2.71, H 2.74, H 2.76, H 3.00, Si 3.38, Si 3.47, Si 3.52, Si 3.79", "next_site_eV": 0.71, "neighbours_there_Å": "H 2.70, H 2.72, H 2.78, H 3.00, Si 3.38, Si 3.39, Si 3.52, Si 3.75", "guest_moves_Å": 1.3, "film's_largest_move_Å": 1.1}, {"top_eV": 3.79, "top_is": "the highest point of a pull or a band, as no saddle converged", "neighbours_at_the_top_Å": "H 2.41, H 2.49, H 2.55, H 2.82, Si 2.89, Si 3.40, Si 3.70, Si 3.83", "next_site_eV": 3.01, "neighbours_there_Å": "H 2.47, H 2.59, H 2.88, Si 3.03, Si 3.08, Si 3.14, Si 3.18, Si 3.22, Si 3.31, Si 3.42", "guest_moves_Å": 5.1, "film's_largest_move_Å": 1.6, "lesser_sites_passed": 1}, {"top_eV": 3.74, "top_is": "the highest point of a pull or a band, as no saddle converged", "neighbours_at_the_top_Å": "H 2.44, H 2.63, H 2.87, Si 3.04, Si 3.09, Si 3.14, Si 3.18, Si 3.20, Si 3.29, Si 3.47", "next_site_eV": 3.48, "neighbours_there_Å": "H 2.45, H 2.62, H 2.88, Si 3.05, Si 3.10, Si 3.19, Si 3.19, Si 3.20, Si 3.31, Si 3.46", "guest_moves_Å": 0.0, "film's_largest_move_Å": 1.7}, {"top_is": "the highest point of a pull or a band, as no saddle converged", "neighbours_at_the_top_Å": "H 2.27, H 2.65, Si 3.04, Si 3.21, Si 3.25, Si 3.33, Si 3.42, Si 3.43, Si 3.59", "next_site_eV": 2.98, "neighbours_there_Å": "H 2.41, H 2.80, Si 2.95, Si 2.98, Si 3.04, Si 3.21, Si 3.33, Si 3.37, Si 3.38, Si 3.41, Si 3.54", "guest_moves_Å": 3.9, "film's_largest_move_Å": 1.8}, {"top_eV": 3.44, "top_is": "the highest point of a pull or a band, as no saddle converged", "neighbours_at_the_top_Å": "H 2.42, H 2.80, Si 2.92, Si 2.94, Si 3.02, Si 3.23, Si 3.25, Si 3.40, Si 3.41, Si 3.48", "next_site_eV": 3.3, "neighbours_there_Å": "H 2.43, H 2.79, Si 2.90, Si 2.93, Si 3.04, Si 3.20, Si 3.26, Si 3.43, Si 3.44, Si 3.48, Si 3.65", "guest_moves_Å": 0.6, "film's_largest_move_Å": 1.0}, {"top_eV": 3.66, "top_is": "the highest point of a pull or a band, as no saddle converged", "neighbours_at_the_top_Å": "H 2.43, H 2.57, Si 2.93, Si 3.02, Si 3.13, Si 3.22, Si 3.28, Si 3.40, Si 3.43", "next_site_eV": 0.71, "neighbours_there_Å": "H 2.70, H 2.72, H 2.78, H 3.00, Si 3.38, Si 3.39, Si 3.52, Si 3.75", "guest_moves_Å": 4.7, "film's_largest_move_Å": 1.9}], "film's_bonds_changed_at_the_end": {"made": {"Si–Si": 1}}, "lasting_change_in_the_film_eV": 0.41}}}, "doubts": ["Some of these results are doubtful; see the notes after them."], "notes_on_the_results": {"doubts": ["At the highest top in cell 1, the state in r²SCAN, r²SCAN+rVV10, PBEsol, HSE06 and DD-PBE0 has opposite spins on different atoms, but the structure was found without spin.", "The highest top in cell 1 is the highest point of a pull or a band, as no saddle converged, so it's rough, and more often too high than too low.", "In cell 1 the guest leaves the film damaged, so a lower way probably exists, which may be a collective one.", "The highest top in cell 2 is the highest point of a pull or a band, as no saddle converged, so it's rough, and more often too high than too low.", "The highest top in cell 3 is the highest point of a pull or a band, as no saddle converged, so it's rough.", "In cell 3 the guest leaves the film damaged, so a lower way probably exists, which may be a collective one."]}, "run_times": ["further relaxations at one charge, in r²SCAN at the searches' cutoff, in our DFT code, 3 runs (121 atoms): 58 to 118 s each on one H100.", "a stretch of the search for hops, in r²SCAN at the searches' cutoff, in our DFT code, 5 runs (121 atoms): 371 to 1,818 s each on one H100.", "searches for saddles and their ends with a learned potential, and not DFT, 4 runs (121 atoms): 96 to 216 s each on one shared H100.", "saddles from proposed paths, in r²SCAN at the searches' cutoff, in our DFT code, 2 runs (121 atoms): 189 to 407 s each on one H100.", "single points in r²SCAN, with the search for lower states, in our DFT code, 10 runs (120 to 121 atoms): 179 to 1,200 s each on 8 vCPUs (AMD EPYC 9755).", "single points in r²SCAN, then r²SCAN+rVV10, then PBEsol, with the search for lower states, in our DFT code, 8 runs (121 atoms): 174 to 603 s each on 8 vCPUs (AMD EPYC 9755).", "single points in HSE06, then DD-PBE0, with the search for lower states, in our DFT code, 8 runs (121 atoms): 25 to 37 s each on one H100.", "relaxations of the film with the guest taken out, in r²SCAN at the searches' cutoff, in our DFT code, 3 runs (120 atoms): 1,182 to 2,387 s each on 4 vCPUs (AMD EPYC 9755)."]}